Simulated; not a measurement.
{"formula": "CaSe2O6", "space_group": "P2_1/c", "property": "band gap", "method": {"name": "HSE06, without phonons or spin–orbit coupling, but for the values that name the coupling", "program": "dft", "known_error": "In our tests on crystals other than halides to which it gave 4 to 6 eV, HSE06 missed 14 measured band gaps by 0.4 eV on average, nearly always too narrow, and 28 edges of absorption by as much, either way."}, "notes": ["HSE06's band edges were sought on its k-mesh, at points where the ground state's bands lie at or near their edges, and where its own levels pointed to a narrower gap. So a place that symmetry doesn't fix is usually taken from those bands, and is only rough.", "Coordinates of k are in the reciprocal axes of the conventional cell."], "values": {"band_gap_eV": 5.06, "gap_type": "indirect", "valence_top_at": "Γ", "conduction_bottom_at": "zone-boundary point k = (0.5, 0, 0)", "least_direct_gap_eV": 5.27, "least_direct_gap_at": "near k = (0.38, 0, −0.75)", "band_gap_with_spin_orbit_eV": 5.06}, "structure": {"cell": {"a": 6.961, "b": 12.671, "c": 8.421, "beta": 125.73}, "sites": [["Ca", "4e", 0.1111, 0.0878, 0.2166], ["Se", "4e", 0.2293, 0.1403, 0.859], ["Se", "4e", 0.3937, 0.6684, 0.7613], ["O", "4e", 0.0359, 0.2296, 0.7126], ["O", "4e", 0.1515, 0.0226, 0.7669], ["O", "4e", 0.1879, 0.5765, 0.6288], ["O", "4e", 0.3035, 0.1511, 0.0812], ["O", "4e", 0.3966, 0.1049, 0.5437], ["O", "4e", 0.4979, 0.1728, 0.9025]], "relaxed_in": "r²SCAN", "starting_structure": "a calculated one from the Alexandria database"}, "ground_state": {"method": "r²SCAN", "program": "dft", "energy_above_hull_meV_per_atom": 51, "band_gap_eV": 3.97, "magnetic_order": "none"}, "notes_on_the_results": {"notes": ["Spin–orbit coupling doesn't change the gap in r²SCAN on this structure, and so is taken not to change HSE06's."]}, "run_times": {"this_property": ["HSE06 single point with band energies (36 atoms, 12 k-points, bands at 7 k-points): 30 s on 32 vCPUs (AMD EPYC).", "r²SCAN+SOC single point with band energies (36 atoms, 18 k-points, with a search for the band edges over many further k-points): 44 s on 16 vCPUs (AMD EPYC).", "Together these used 28 vCPU-minutes.", "Of these, the runs added for a study of the band edges with spin–orbit coupling (methods run: r²SCAN+SOC) used 12 vCPU-minutes.", "A calculation may also rest on runs that weren't added for it."]}}